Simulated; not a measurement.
{"formula": "Cr2ZrTe4", "space_group": "C2/m", "property": "magnetocrystalline anisotropy and orbital moments", "method": {"name": "r²SCAN with spin–orbit coupling, in the projected form, by second variation, summed by tetrahedra", "program": "dft", "known_error": "On 20 ferromagnetic metals in our tests, given their measured structures and orders, it had the measured easy direction for 16 and the anisotropy constant within a factor of two for 10, but another order can reverse its sign. r²SCAN has no unique form for spins that can tilt. On 60 random magnets with small cells, in the DFT code but with smearing, older PAW data and coarser k-meshes, the spin–orbit part in its multicollinear form, which we trust less, differed from the projected form's by a median of 21%, and had the other sign for 6. In the projected form, second variation came within 10% of self-consistent runs for 56 of the 58 of those that had both."}, "notes": ["The anisotropy field is 2K/M, the magnetic hardness is √(K/μ₀M²), and the bound on the energy product is for a coercivity as large as that field.", "The anisotropy is for 0 K, and includes the dipolar energy. We haven't tested the orbital moments against measurements.", "An element's sites are numbered as they come in the structure.", "The remaining notes are on the crystal's structure and ground state.", "r²SCAN+rVV10 can give a metal moments that are too large, or that the real one lacks, and can choose the wrong order.", "r²SCAN puts the magnetic metals Cr, Fe and Co too low in energy beside many of their compounds, so this crystal's energy above the hull may be too high."], "structure": {"cell": {"a": 14.764, "b": 3.978, "c": 7.104, "beta": 118.1}, "sites": [["Cr", "4i", 0.257, 0, 0.2767], ["Zr", "2a", 0, 0, 0], ["Te", "4i", 0.1261, 0, 0.4567], ["Te", "4i", 0.3641, 0, 0.0338]], "relaxed_in": "r²SCAN+rVV10", "starting_structure": "a calculated one from the Alexandria database"}, "values": {"anisotropy_constant_MJ_per_m3": 0.33, "anisotropy_energy_meV_per_magnetic_atom": 0.13, "easy_axis": "[1 0 0.57]", "hard_axis": "[0.11 0 1]", "direction_is_clear_of_the_k_point_error": true, "anisotropy_field_T": 1.7, "magnetic_hardness_parameter": 1.32, "bound_on_the_energy_product_kJ_per_m3": 48, "spin_magnetisation_T": 0.49, "orbital_moments_μB": {"spins along [1 0 0.57]": {"Cr": 0.018, "Zr": -0.035, "Te1": 0.023, "Te2": 0.013}, "spins along b": {"Cr": 0.02, "Zr": -0.016, "Te1": 0.021, "Te2": 0.017}}}, "ground_state": {"method": "r²SCAN+rVV10", "program": "dft", "energy_above_hull_meV_per_atom": 35, "magnetic_order": "ferromagnetic"}, "notes_on_the_results": {"notes": ["Spin–orbit coupling is added to the collinear state by second variation. In r²SCAN the spin moments within atomic spheres are Cr 3.52, Zr 0.46, Te1 −0.15, Te2 −0.10 μB. The magnetic atoms are taken to be those of Cr and Zr.", "The easiest direction is [1 0 0.57]. Spins along b cost 0.128 meV per magnetic atom more, and along [0.11 0 1], the hardest, 0.235. The barrier between the first two is K = 0.334 MJ/m³, to within about 0.060 from the k-points and how they are summed.", "In meV per magnetic atom, the energy along b less that along [1 0 0.57] is made of +0.166 from spin–orbit coupling in second variation with smearing, −0.016 from removing the smearing and −0.022 from the dipolar fields between the atoms (without a sample's shape). Half the change in each element's spin–orbit energy is Cr +0.028, Zr −0.011, Te +0.149. That splits what two elements cause together equally between them, and would add up to the first part if second order were exact.", "Orbital moments are means over a site's atoms, projected on orthogonalised (Löwdin) atomic orbitals, in second variation, and positive where parallel to the atom's spin.", "The dipolar part is summed over the spin density of the run without spin–orbit coupling. It leaves out each atom's field on itself, taking an atom to be all the points that lie nearest to it.", "In its projected form, r²SCAN sees the spin density only along the direction that is being tested, so a tilt of the spins away from that direction has no exchange field.", "The finest k-mesh has 1,920 points. The directions' energies are summed on it by tetrahedra, which have no smearing but converge more slowly with the k-mesh. The density, the spin and orbital moments and the elements' shares have a Gaussian smearing of 0.1 eV. The PAW data and the cutoff, of 528 eV, are the defaults of the DFT code."]}, "run_times": {"this_property": ["r²SCAN single point (7 atoms, 240 k-points, spin-polarised): 28 s on 4 vCPUs (Intel Xeon).", "NumPy and SciPy, dipolar sum over the spin density: 6 s on 4 vCPUs (Intel Xeon).", "r²SCAN single point with force-theorem magnetic anisotropy, continued from the converged state (7 atoms, 240 k-points, 1,920-point k-mesh for the non-self-consistent bands, spin-polarised): 4.4 min on 4 vCPUs (Intel Xeon).", "Together these used 20 vCPU-minutes."]}}